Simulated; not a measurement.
{"title": "A matched pair for the selective deposition of Mn: Mn(EtCp)₂, with SiMe₃(NMe₂) as the inhibitor, on Cu(111) and on SiOCH", "precursor": "Mn(EtCp)₂ [bis(ethylcyclopentadienyl)manganese]", "inhibitor": "SiMe₃(NMe₂) [(dimethylamino)trimethylsilane]", "co-reactant": "H₂ [hydrogen]", "series": ["Selective deposition: each precursor, after SiMe₃(NMe₂) [(dimethylamino)trimethylsilane], on two surfaces. The first is bare Cu(111), and the second is methylated amorphous SiO₂ (a model of SiOCH), with 2.8 Si–CH₃ and 1.4 OH per nm²"], "method": "Plane-wave PAW DFT, on periodic slabs. Learned potentials quenched any glass and proposed the poses and paths, and r²SCAN+rVV10 refined the lowest, so it gives the structures, bond lengths and charges. The other functionals' energies are single points on those structures, with hybrids only where the slab has a gap. A lower pose or path may exist, and only a few sorts of first reaction were searched. On a layer those were up to three sorts at what is left of the surface, and one attack on the inhibitor.", "known_errors": "Such calculations failed our test of whether they predict a measured selectivity. A kinetic rule, which we fixed beforehand, turned their energies into a call of growth on one surface, on the other, or with no selectivity. It was right for 22 of 50 published cases (44%), where always saying “no selectivity” is right for 25. Of the 25 selective cases it got 6 and had 3 backwards, and it called 9 of the other 25 selective. Where all the functionals agreed it was right for 19 of 38. On 24 further cases it got 11, as does that same guess. This tests the slabs, the energies and that rule together, and says nothing of any one energy's accuracy. The simpler comparisons of rates that are given here weren't tested themselves, and neither they nor the methods' agreement should be read as a forecast of whether or where a film grows. Each surface is one small, ideal patch, which is taken to stay as it is. A rate is that of the most reactive site that was found, however scarce, so a face with few such sites can seem as reactive as one with many. Steps, grain boundaries, dirt, later reactions, the precursor's decomposition in the gas and the growth of nuclei are left out, so a ratio of first steps' rates isn't a film's selectivity. This method's transition states missed our check against measurements: r²SCAN+rVV10 put 18 of 19, mostly of small molecules on silicon and metals, lower against the gas than experiments do, and was off by 0.38 eV on average (76% of their mean size, or 3.7 decades in a rate at 250 °C), and rev-vdW-DF2 by 0.30 eV (59%). A second check judged r²SCAN+rVV10's mean errors by pass marks that we fixed beforehand. Its measurements are mostly of small molecules, and its desorptions mostly of weakly bound ones, near 200 K. The 55 free-energy barriers to desorption from metals were 22% off, mostly too high, which passes, but is no better than guessing one value for all (rev-vdW-DF2 was 30% off, mostly too low, and misses). Without Au and Ag r²SCAN+rVV10's error is 32%, which would miss. The 31 on bare oxides and graphite were 18% off, which passes (rev-vdW-DF2 was 29% off, and misses). The 20 prefactors of desorption were 1.5 decades off, mostly too high, which only just passes, but is no better than guessing one value for all. The 16 free-energy barriers to a first reaction on metals were 26% off, mostly too low, which misses (rev-vdW-DF2 was 26% off, mostly too low, and misses). The 14 free-energy barriers to a layer's decomposition on metals were 51% off, mostly too high, which misses, and is no better than guessing one value for all (rev-vdW-DF2 was 50% off, and misses). The worst was four times too high, in a perfect layer that left its fragments no free site, and 3 more layers gave no value. The 10 chances that a precursor reacts at a collision were 4.2 decades off, too high in 8, which misses, and is no better than guessing one value for all (rev-vdW-DF2 was 4.0 decades off, too high in 8, and misses). About half of those references are our estimates from the dose that saturates a face, whereas the calculation is for its best site. The 12 chances that H₂ or CH₄ reacts at a collision with a metal were 1.6 decades off, too high in 12, which passes (rev-vdW-DF2 was 1.0 decades off, too high in 10, and passes). The 43 full layers' densities were 27% off, which misses. On metals the outcome was right for 42 of 43 molecules that react on heating, and 18 of 27 that leave whole, which misses. Another 5 of its slowest cases hadn't ended. No rate was checked for a precursor of Mo, Ru or Hf, on a native oxide, or for any precursor on a layer. The SiOCH slab may not be in its lowest form. ", "definitions": "Energies are electronic ones, in eV, with no zero-point term. A binding energy, a top and a reaction energy count from the surface and the molecule apart, and are negative where they lie lower. A reaction's top is its highest saddle, or what stands in for one, and its products may lie higher still. Its barrier is that top above the whole molecule's bound state, as it's given. No barrier was searched between that state and the gas or a path's start, so the desorption barrier is taken as the binding's size. A reaction's values are those of the site where its path was followed, and its product may lie lower at another. A table of the fastest reaction's rates takes each method's own fastest at each temperature. But on a layer each reaction's way in from the gas was followed too, and gives the top where it's the harder step. A layer's loss counts from the intact layer, with any co-reactant apart. It's that of one of the better-held molecules, so a weaker one may go sooner, and the last ones later. A method that has no value for it is given r²SCAN+rVV10's in the fates. Those and the uptakes are a freshly dosed layer's, before any co-reactant. A star marks what is bound to the surface, and ·H a molecule or ligand that has taken up a hydrogen.", "rates": {"about": "Rates are by transition-state theory, from each named method's energies on r²SCAN+rVV10's structures, with a value for each temperature. The spread is the range of the methods' logarithms. rev-vdW-DF2 and optB88-vdW are close kin, so their agreement shows little. Gases are ideal, with their translation, rigid rotation, symmetry number and spin. Calculated vibrations are r²SCAN+rVV10's harmonic ones, of the whole molecule and of the surface's light atoms that it engages. A small imaginary one counts as real, and any under 50 cm⁻¹ is raised to that. Estimated vibrations come from a rule of ours, which turns a gas's rigid motions into soft vibrations and is fitted to calculated ones, so their prefactors are only typical ones. On 919 calculated states, most of them outside that fit, it misses the free energy's thermal part by 12% on average (about 13-fold in a rate at 280 °C), and by far more with bulky ligands, so it's shifted to match a like calculated state where there is one. For a bulky precursor that is bonded or reacting on an insulator's layer, that shift instead comes from fits of ours to how tightly its structure is held, made on about 4,000 calculated states. With each face left out in turn, they miss those states' thermal part by 5% on average (about threefold in a rate at 250 °C). They're less sure in the most crowded states, and at a top that is no saddle. Every site is taken to cover 0.2 nm², to match the calculated one, to ignore its neighbours and to trap each molecule that strikes it while it's empty. Desorption follows from that by detailed balance. “At once” marks a constant over kT/h, about 10¹³ s⁻¹, where this theory fails and no spread is given. A reaction's rate is how fast an unreacted site is converted for good, if that were its only reaction. A product can fall back until its by-product leaves, or until a further step uses it up, which is assumed to take a second. Only the time that a site spends unreacted is counted, so a rate can exceed that step's. A layer's group that leaves as a molecule counts as lost only once it's in the gas. An H atom that splits off an arriving molecule on a metal is assumed not to return. The rate includes the wait for a molecule, so it can't exceed the collisions, and methods that all reach that limit may still differ on the barrier. Tunnelling, other conformers and a weakly bound molecule's free gliding are left out, so the spread isn't the whole error. These are single steps on an ideal face, and not rates of growth.", "celsius": [150, 250, 350], "pressures_Pa": {"precursor": 10, "inhibitor": 100, "co-reactant": 100}}, "surfaces": {"Cu(111)": {"is": "bare Cu(111)", "work_function_eV": {"r²SCAN+rVV10": 4.93}}, "SiOCH": {"is": "methylated amorphous SiO₂ (a model of SiOCH), with 2.8 Si–CH₃ and 1.4 OH per nm²", "note": "This is one patch of 1.5 nm² of one glass, whose sites differ from each other and from other patches'. It has strained small rings, and hollows about 5 Å deep. Its methyls are all on top, where a real low-k film also has them inside, and often pores.", "slab's_band_edges_from_the_vacuum_eV": {"r²SCAN+rVV10": {"highest_filled": -7.73, "lowest_empty": -1.43}, "HSE06-D3(BJ)": {"highest_filled": -8.57, "lowest_empty": -1.24}}}}, "inhibitor_on_the_clean_surfaces": {"Cu(111)": {"cell": "0.88 nm², 64 atoms before the gas, 4×4 k-points and 510 eV", "whole_molecule": {"held_by": "no bond or hydrogen bond, going by distances", "shortest_distances_Å": {"its N to the face's Cu": 2.36}, "its_most_stretched_bond": "Si–N, by 4%", "bader_charge_of_the_bound_molecule_e": 0.0, "binding_energy_eV": {"r²SCAN+rVV10": -0.93, "rev-vdW-DF2": -0.66, "optB88-vdW": -0.81, "spread": "0.27 eV (29%)"}, "vibrations": "calculated", "desorption": {"log10_prefactor_per_second_at_250_C": 18.0, "log10_rate_constant_per_second": {"r²SCAN+rVV10": [7.8, 9.7, 11.0], "rev-vdW-DF2": [11.0, 12.4, "at once"], "optB88-vdW": [9.2, 10.9, 12.0], "spread": [3.2, 2.7, null]}}}, "fastest_reaction_by_r²SCAN+rVV10_at_250_C": {"equation": "SiMe₃(NMe₂) → C₅H₁₄NSi* + H*, by C–H scission", "doubts": ["Some of these results are doubtful; see the notes after them."], "sort": "scission of one of its C–H bonds", "lengths_at_its_top_Å": {"C–H, parting": 2.1}, "bader_charge_of_the_gas's_atoms_at_its_end_e": -0.26, "barrier_eV": {"r²SCAN+rVV10": 0.96, "rev-vdW-DF2": 0.87, "optB88-vdW": 0.94, "spread": "0.09 eV (9%)"}, "top_eV": {"r²SCAN+rVV10": 0.03, "rev-vdW-DF2": 0.21, "optB88-vdW": 0.13, "spread": "0.18 eV"}, "reaction_energy_eV": {"r²SCAN+rVV10": -0.37, "rev-vdW-DF2": -0.09}, "vibrations": "calculated", "log10_prefactor_per_second_at_250_C": 13.2, "notes_on_the_results": {"doubts": ["By r²SCAN+rVV10 at 250 °C its H could return within a second, so its rate holds only if that H is carried off."]}}, "log10_rate_of_the_fastest_reaction_per_site_per_second": {"r²SCAN+rVV10": [0.8, 0.7, 0.7], "rev-vdW-DF2": [-1.3, -1.0, -0.8], "optB88-vdW": [-0.3, -0.2, -0.1], "spread": [2.1, 1.7, 1.5]}, "other_reactions": [{"equation": "SiMe₃(NMe₂) → SiMe₃* + NMe₂*", "r²SCAN+rVV10": {"top_eV": 0.87, "reaction_energy_eV": -0.45}}]}, "SiOCH": {"cell": "1.45 nm², 109 atoms before the gas, 1×1 k-points and 540 eV", "whole_molecule": {"held_by": "1 hydrogen bond between its N and the face's H", "shortest_distances_Å": {"its N to the face's H": 1.68}, "bader_charge_of_the_bound_molecule_e": 0.08, "binding_energy_eV": {"r²SCAN+rVV10": -0.84, "rev-vdW-DF2": -0.79, "optB88-vdW": -0.98, "HSE06-D3(BJ)": -0.88, "ωB97M-V": -0.82, "spread": "0.19 eV (23%)"}, "vibrations": "calculated", "desorption": {"log10_prefactor_per_second_at_250_C": 18.2, "log10_rate_constant_per_second": {"r²SCAN+rVV10": [9.3, 11.0, 12.2], "rev-vdW-DF2": [9.9, 11.5, 12.6], "optB88-vdW": [7.6, 9.7, 11.0], "HSE06-D3(BJ)": [8.8, 10.6, 11.8], "ωB97M-V": [9.5, 11.2, 12.3], "spread": [2.3, 1.8, 1.6]}}}, "fastest_reaction_by_r²SCAN+rVV10_at_250_C": {"equation": "O–H* + SiMe₃(NMe₂) → O–SiMe₃* + HNMe₂", "sort": "exchange of its NMe₂ with the face's O–H", "lengths_at_its_top_Å": {"O–H, parting": 1.65, "H–N, forming": 1.05, "Si–O, forming": 2.31}, "top_eV": {"r²SCAN+rVV10": -0.28, "rev-vdW-DF2": -0.27, "optB88-vdW": -0.49, "HSE06-D3(BJ)": -0.3, "ωB97M-V": -0.32, "spread": "0.22 eV (79%)"}, "reaction_energy_with_the_by_product_in_the_gas_eV": {"r²SCAN+rVV10": -1.0, "rev-vdW-DF2": -0.93, "optB88-vdW": -1.06, "HSE06-D3(BJ)": -1.07, "ωB97M-V": -1.02, "spread": "0.14 eV (14%)"}, "desorption_barrier_of_the_by_product_eV": {"r²SCAN+rVV10": 0.41, "rev-vdW-DF2": 0.4, "HSE06-D3(BJ)": 0.46, "ωB97M-V": 0.45}, "vibrations": "calculated", "log10_prefactor_per_second_at_250_C": 11.9}, "log10_rate_of_the_fastest_reaction_per_site_per_second": {"r²SCAN+rVV10": [0.6, 0.3, 0.0], "rev-vdW-DF2": [0.5, 0.2, 0.0], "optB88-vdW": [3.0, 2.2, 1.7], "HSE06-D3(BJ)": [0.8, 0.4, 0.2], "ωB97M-V": [1.1, 0.6, 0.4], "spread": [2.5, 2.0, 1.7]}}}, "inhibitor_layers": {"Cu(111)": {"form": "a layer of SiC₅H₁₄N from SiMe₃(NMe₂), held by C–Cu bonds (SiMe₃(NMe₂) → SiC₅H₁₄N* + ½ H₂)", "height_Å": 6.2, "bonds_to_the_face": {"C–Cu": {"for_each_molecule": 1.5, "mean_Å": 2.17}, "N–Cu": {"for_each_molecule": 0.2, "mean_Å": 2.19}}, "share_of_the_face_hidden_from_above": 0.98, "widest_opening_from_above_Å": 0.5, "widest_opening_with_one_missing_Å": 5.2, "energy_of_adding_the_first_eV": {"r²SCAN+rVV10": -0.1, "rev-vdW-DF2": 0.21, "optB88-vdW": 0.15, "spread": "0.31 eV (310%)"}, "notes_on_the_results": {"doubts": ["By r²SCAN+rVV10 this form wouldn't be taken up in 100 s at 100 Pa and then stay for a second, between 100 and 300 °C, so the layer may not form.", "At 200 °C, with the inhibitor at 100 Pa and what it gives off at 0.1 Pa, this layer's free energy is about 2.2 eV a cell above that of the clean face, by r²SCAN+rVV10 and a lone molecule's thermal terms. So it would fill only with more of the inhibitor, or less of that gas."]}}, "SiOCH": {"form": "a layer of SiC₃H₉ from SiMe₃(NMe₂), held by Si–O bonds, in place of some of the face's H (SiMe₃(NMe₂) + H* → SiC₃H₉* + C₂H₇N)", "doubts": ["Some of these results are doubtful; see the notes after them."], "molecules_in_the_cell": 1, "molecules_per_nm2": 0.7, "height_Å": 3.1, "bonds_to_the_face": {"Si–O": {"for_each_molecule": 1.0, "mean_Å": 1.65}}, "share_of_the_face_hidden_from_above": 0.2, "widest_opening_from_above_Å": 10.4, "face's_protons_left_in_the_cell": {"O–H": 1}, "energy_of_adding_the_first_eV": {"r²SCAN+rVV10": -1.0, "rev-vdW-DF2": -0.94, "optB88-vdW": -1.09, "HSE06-D3(BJ)": -1.1, "ωB97M-V": -1.03, "spread": "0.16 eV (16%)"}, "loss_by_H₂": {"equation": "C₃H₉Si* + H₂ → C₃H₁₀Si + H*", "top_eV": {"r²SCAN+rVV10": 2.55, "rev-vdW-DF2": 2.48, "optB88-vdW": 2.53, "HSE06-D3(BJ)": 2.57, "ωB97M-V": 2.67, "spread": "0.19 eV (7%)"}, "reaction_energy_with_the_by_product_in_the_gas_eV": {"r²SCAN+rVV10": 1.37, "rev-vdW-DF2": 1.31, "optB88-vdW": 1.5, "HSE06-D3(BJ)": 1.38, "ωB97M-V": 1.38, "spread": "0.19 eV (14%)"}, "vibrations": "calculated", "log10_rate_per_molecule_per_second": {"r²SCAN+rVV10": [-27.3, -21.4, -17.4], "rev-vdW-DF2": [-26.5, -20.7, -16.8], "optB88-vdW": [-27.1, -21.2, -17.2], "HSE06-D3(BJ)": [-27.5, -21.5, -17.5], "ωB97M-V": [-28.8, -22.6, -18.4], "spread": [2.3, 1.9, 1.6]}}, "notes_on_the_results": {"doubts": ["One more molecule can be added, and only our criterion on its energy stops the layer there."]}}}, "precursor_on_a_full_layer": {"Cu(111)": "It wasn't calculated, since this layer isn't shown to stay at any of these temperatures, by any of the methods."}, "precursor_on_a_layer_with_one_molecule_missing": {"Cu(111)": "It wasn't calculated, since this layer isn't shown to stay at any of these temperatures, by any of the methods.", "SiOCH": "The cell holds one molecule, so this is the clean surface."}, "run_times": {"about": "Measured hours of all the calculations that this pair draws on, most of which other records share. A card is a GPU.", "programs": ["dft", "dft", "PET-MAD-S 1.6.0", "dft-python", "simple-dftd3 1.7"], "r²SCAN+rVV10": {"core_hours": 2379.83}, "rev-vdW-DF2": {"core_hours": 72.12}, "optB88-vdW": {"core_hours": 69.64}, "HSE06-D3(BJ)": {"core_hours": 51.38, "card_hours": 0.09}, "ωB97M-V": {"core_hours": 42.35, "card_hours": 0.17}, "searches, and other runs": {"core_hours": 319.62, "card_hours": 0.13}}}